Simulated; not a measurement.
{"formula": "Mg2InMoO6", "space_group": "P1", "property": "piezoelectric response", "method": {"name": "r²SCAN+U (U = 2.7 eV on Mo), from the Berry phases and stresses of strained cells, the Born charges and the vibrations at Γ, at 0 K, with those charges from Berry phases, and with the electronic permittivity in HSE06, in its magnetic order", "program": "dft", "known_error": "In our tests of r²SCAN on three crystals like wurtzite, d₃₃ was 2 to 20% from the measured one, and a soft crystal's coefficients, or those whose electrons' and atoms' parts largely cancel, can be much further off; none of those tests was on a magnet."}, "notes": ["Perturbation theory here doesn't take r²SCAN with spin, so the electronic permittivity, on which k² and g rest in part, is HSE06's. In our tests HSE06's electronic permittivity was 5% below the measured one in MnO, and 7 to 25% below PBEsol+U's in four oxides.", "The coefficients are the independent ones of one domain, in Voigt's notation, with x along a and y in the plane of a and b. e is for a held strain, and d for a free crystal. Both change sign in the inverted crystal.", "The remaining notes are on the crystal's structure and ground state.", "The gap in r²SCAN+U may be too narrow, but a U on Mo or W can also open a gap in a crystal that is really a metal.", "r²SCAN+U can choose the wrong magnetic order, or give one to a crystal that really has none.", "A U can give moments to a compound with one d electron that really has none, as it does the metal SrVO₃, and VO₂, whose ions really pair."], "structure": {"cell": {"a": 5.193, "b": 5.217, "c": 5.573, "alpha": 62.16, "beta": 62.44, "gamma": 61.05}, "sites": [["Mg", "1a", 0, 0, 0], ["Mg", "1a", 0.4959, 0.5137, 0.4991], ["In", "1a", 0.7908, 0.7902, 0.6421], ["Mo", "1a", 0.2921, 0.3075, 0.1163], ["O", "1a", 0.1065, 0.3854, 0.8291], ["O", "1a", 0.1885, 0.9239, 0.3112], ["O", "1a", 0.3777, 0.7005, 0.8191], ["O", "1a", 0.5509, 0.2212, 0.3038], ["O", "1a", 0.6816, 0.1151, 0.8225], ["O", "1a", 0.905, 0.5872, 0.3026]], "relaxed_in": "r²SCAN+U (U = 2.7 eV on Mo)", "starting_structure": "a calculated one from the Alexandria database"}, "values": {"largest_longitudinal_e_C_per_m2": 1.54, "largest_longitudinal_d_pC_per_N": 10.2, "largest_shear_d_pC_per_N": 13.7, "size_of_hydrostatic_d_pC_per_N": 2.8, "largest_longitudinal_g_mV_m_per_N": 56.7, "largest_thickness_coupling_k2_percent": 5.6, "largest_shear_thickness_coupling_k2_percent": 7.9, "largest_clamped_film_e31f_C_per_m2": 1.51, "largest_harvesting_figure_GPa": 12.7, "e_C_per_m2": {"e11": 0.19, "e12": 0.61, "e13": 0.26, "e14": -0.01, "e15": 0.75, "e16": -0.41, "e21": -0.59, "e22": 0.25, "e23": -0.1, "e24": 0.46, "e25": -0.2, "e26": 0.41, "e31": 0.03, "e32": 0.14, "e33": -0.12, "e34": 0.12, "e35": 0.51, "e36": -0.32}, "d_pC_per_N": {"d11": 0.4, "d12": 1.9, "d13": 0.4, "d14": -0.3, "d15": 11.1, "d16": -5.8, "d21": -3.8, "d22": 3.1, "d23": -0.3, "d24": 6.9, "d25": -4.3, "d26": 5.8, "d31": 0.5, "d32": 0.5, "d33": -0.7, "d34": 1.3, "d35": 7.7, "d36": -4.4}}, "ground_state": {"method": "r²SCAN+U", "program": "dft", "energy_above_hull_meV_per_atom": 52, "magnetic_order": "ferromagnetic"}, "notes_on_the_results": {"notes": ["Elastic constants, with the atoms free and no field: C₁₁ = 289, C₁₂ = 127, C₁₃ = 99.3, C₂₂ = 268, C₂₃ = 104, C₃₃ = 256, C₄₄ = 76.6, C₅₅ = 71.4 and C₆₆ = 84.0 GPa, among others.", "The longitudinal e is largest in size along (x, y, z) = (0.71, −0.52, 0.47), at +1.54 C/m². Of that, −0.02 comes from the electrons with the atoms held, and +1.56 from the atoms' shifts.", "A plate's most nearly longitudinal thickness vibration has a coupling k² of up to 5.6%, with the plate's normal along (x, y, z) = (0.71, −0.50, 0.49). Along it, the static permittivity with the cell held is 18.1, and the stiffness against stretching is 244 GPa. A shear thickness vibration's k² is up to 7.9%, with the normal along (x, y, z) = (0.99, −0.03, 0.12). Its motion is along (x, y, z) = (−0.04, −0.37, 0.93), with an e of 0.94 C/m² in size and a stiffness at zero field of 69.4 GPa. The static permittivity along that normal is 16.6.", "In a film that its substrate holds in the plane, the transverse coefficient e₃₁,f, which is the charge on its faces for a stretch in the plane, is up to 1.51 C/m² in size, with the film's normal along (x, y, z) = (0.71, −0.31, 0.64). With that normal, e₃₁,f is −1.51 C/m² for a stretch along (x, y, z) = (0.71, 0.32, −0.63), against −0.39 for one across that. Of the −1.51, −0.06 comes from the electrons with the atoms held, and −1.45 from the atoms' shifts. The harvesting figure e₃₁,f²/ε is up to 12.7 GPa, with the normal along (x, y, z) = (0.71, −0.37, 0.60), where e₃₁,f is 1.50 C/m² in size and the film's relative permittivity is 20.0.", "In size, the largest longitudinal d is 10.2 pC/N, along (x, y, z) = (0.71, −0.48, 0.51). The largest voltage coefficient g of a plate with electrodes on its faces, which is d over the free crystal's permittivity, both along its normal, is 56.7 mV m/N, along (x, y, z) = (0.72, −0.53, 0.45). The largest shear coefficient of any cut is 13.7 pC/N in size, with the field along (x, y, z) = (−0.34, 0.92, −0.19), and the shear in a plane that contains the field. The hydrostatic coefficient, which is the polarisation that an equal pressure on all sides gives, is 2.8 pC/N in size.", "For comparison, the crystal was relaxed again and calculated wholly in PBEsol, with a U of 4.38 eV on Mo. Its volume there is the same. Its gap on the k-mesh is then 1.28 eV. That gives a largest longitudinal e of 1.55 C/m² and d of 11.1 pC/N. That relaxation, and any run in PBEsol with phonons or Berry phases, count in this record's times, but not in its values."]}, "run_times": {"this_property": ["r²SCAN+U finite-difference Γ-point phonons with their ground state (10 atoms, 6×6×6 k-mesh, spin-polarised): 13 min on 16 vCPUs (Intel Xeon).", "r²SCAN+U single point with Berry-phase polarisation, 74 runs (10 atoms, spin-polarised): from 14 s (7×7×7 k-mesh) to 62 s (294 k-points) on 16 vCPUs, summing to 46 min.", "HSE06 single point (10 atoms, 80 k-points, spin-polarised): 2.7 min on 16 vCPUs (Intel Xeon).", "HSE06 DFPT permittivity and Born charges with their ground state (10 atoms, 80 k-points, further k-points of its own for the field's response, spin-polarised): 17 min on 16 vCPUs (Intel Xeon).", "PBEsol+U single point, 4 runs (10 atoms, spin-polarised): from 8 s (48 k-points, light settings) to 25 s (100 k-points) on 4 vCPUs (Intel Xeon), summing to 72 s.", "PBEsol+U search for the lowest filling of the orbitals, 2 runs (10 atoms, 3×3×3 k-mesh, spin-polarised, light settings): 9 to 30 s each on 4 vCPUs (Intel Xeon).", "PBEsol+U relaxation, 2 runs (10 atoms, spin-polarised): 16 s (7×7×7 k-mesh, 2 steps) and 21 s (100 k-points, 8 steps) on 16 vCPUs (AMD EPYC).", "PBEsol+U single point with band energies, 3 runs (10 atoms, 7×7×7 k-mesh, spin-polarised): from 15 s (bands at 15 k-points) to 25 s (bands at 263 k-points) on 16 vCPUs (AMD EPYC), summing to 56 s.", "PBEsol+U DFPT Γ-point phonons, permittivity and Born charges with their ground state (10 atoms, 6×6×6 k-mesh, further k-points of its own for the field's response, spin-polarised): 1.9 min on 16 vCPUs (Intel Xeon).", "PBEsol+U single point with Berry-phase polarisation, 13 runs (10 atoms, 294 k-points, spin-polarised): 18 to 35 s each on 16 vCPUs (Intel Xeon), summing to 5.5 min.", "Together these used 24 vCPU-hours."]}}